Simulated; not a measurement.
{"formula": "HfGa4Al", "space_group": "P2_1/m", "property": "optical response and colour of a metal", "method": {"name": "r²SCAN", "program": "dft", "known_error": "In our tests on 21 metals, its reflectance near 633 nm missed the measured one by 4 percentage points in the median, but by 19 to 28 in copper, TiN and AuAl₂, and in an earlier test by 38 in VN."}, "notes": ["The spectrum is that of independent particles, without local fields or spin–orbit coupling. The free electrons' damping isn't calculated, but taken as 0.1 eV. The transitions between bands are smeared by 0.1 eV, and their lifetimes, which would smooth peaks and dips, are left out.", "A reflectance is a flat surface's at normal incidence, and the colour is that of its mirror reflection in daylight. They and ε are means over polarisations. The film is free-standing and has that mean ε, and the sunlight is AM1.5G. The sphere is far smaller than the wavelength, and a value for a range is a mean over photon energy.", "The lowest plasmon is taken as the first energy at which ε₁ rises through zero with an ε₂ under 2, or under 5 if that zero is sharp. The strongest peak of energy loss can lie far higher. Over 8 eV ε₁ often grazes zero, so the plasmon can be many eV wide, and another zero could have counted. Its energy hasn't been tested against measurement."], "values": {"unscreened_plasma_energy_of_free_electrons_eV": 4.56, "least_unscreened_plasma_energy_over_polarisations_eV": 3.87, "polarisation_of_plasmon_and_onset": "in the direction in which the crystal conducts best", "lowest_plasmon_eV": 14.84, "interband_onset_eV": null, "reflectance_percent": {"450 nm": 68, "550 nm": 68, "633 nm": 67, "650 nm": 67}, "permittivity_at_633_nm": {"ε1": -5.6, "ε2": 42}, "interband_ε2": {"0.5 eV": 108, "0.75 eV": 67, "1 eV": 56, "1.25 eV": 50, "1.5 eV": 46, "2 eV": 42, "3 eV": 23, "5 eV": 7.8}, "plasmonic_quality_−ε1/ε2_at_633_nm": 0.13, "colour_CIELAB": {"L*": 86, "a*": -1, "b*": 0, "C*": 1}, "sunlight_absorbed_by_an_opaque_piece_percent": 31, "daylight_through_a_10_nm_film_percent": 9, "width_of_hyperbolic_range_eV": 0.0, "absorption_of_a_small_sphere_in_water_um2_per_um3": {"400 to 700 nm": 7.8, "700 to 1350 nm": 2.9}, "mean_interband_ε2_from_800_to_2500_nm": 61}, "structure": {"cell": {"a": 5.163, "b": 5.562, "c": 7.354, "beta": 100.34}, "sites": [["Hf", "2e", 0.0853, 0.25, 0.3346], ["Ga", "2a", 0, 0, 0], ["Ga", "2e", 0.5087, 0.25, 0.0419], ["Ga", "4f", 0.3906, 0.0065, 0.6484], ["Al", "2e", 0.8685, 0.25, 0.6795]], "relaxed_in": "r²SCAN", "starting_structure": "a calculated one from the Alexandria database"}, "ground_state": {"method": "r²SCAN", "program": "dft", "energy_above_hull_meV_per_atom": 121, "magnetic_order": "none"}, "notes_on_the_results": {"notes": ["The free electrons' plasma energy is 4.56 eV (5.3 along b, 4.5 at 25° from c and 3.9 at 14° from a). The plasmon is given for light polarised in the direction in which the crystal conducts best. With the transitions between bands, the lowest plasmon lies at 14.84 eV, where that polarisation's ε₁ rises through zero and ε₂, with the free electrons' part, is 0.22.", "For light polarised in the direction in which the crystal conducts best, the ε₂ of the transitions between bands is already over 1 at 0.3 eV, the lowest energy that is looked at, so no onset is given. A clear window, in which it stays under 1 just above the plasmon, is looked for only where the plasmon lies under 5 eV.", "At 633 nm, depending on the polarisation, the reflectance runs from 65 to 69%, a contrast of 4 points.", "The absorption of a small sphere of it in water has no strong, clear peak between 0.5 and 5 eV, but rises to 48 μm² per μm³ by 5 eV. The sphere's plasmon needs ε₁ near −3.5 and a small ε₂.", "From 0.78 eV to 1.70 eV, ε₁ is negative for one polarisation and positive for another. But to count as hyperbolic it has to be larger in size than ε₂ in both, and no such range is 0.05 eV wide. Within that stretch it comes nearest at 1.16 eV, where ε is −18 + 51i nearly perpendicular to the ab plane and 15 + 51i at 4° from a."]}, "run_times": {"this_property": ["r²SCAN single point with independent-particle optics (12 atoms, 280 k-points, 140-point k-mesh for the optics, 155 bands, k·p interpolation between the k-points): 57 s on 16 vCPUs (AMD EPYC)."]}}